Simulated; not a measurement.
{"step": "Al(C2H5)2(Cp)* → Al(C2H5)(Cp)* + C2H5*", "abbreviations": {"Cp": "cyclopentadienyl, C5H5"}, "face": "RuAl(110)", "about": "Part of a network of reactions for the thermal atomic layer deposition of RuAl on itself. The slab was cut from the crystal at rev-vdW-DF2's lattice (a = 2.993 Å), and is 6.3 Å thick, with its lowest 50% of atoms held and Al and Ru outermost. In rev-vdW-DF2 its surface energy is 42% above that of the lowest face that was tried, (100), at chemical potentials midway between those of the film's equilibria with its two neighbouring solids. In rev-vdW-DF2's tests of this slab with Cl, CO and an adatom, a finer k-mesh than the energies' moved an energy of adsorption by up to 0.007 eV (0.4%), a wider cell (where the site was the same) by 0.01 eV (0.6%), and more held layers by 0.05 eV (2.7%), where the percentages are of those energies' mean size. The clean slab has no moment in rev-vdW-DF2, but r²SCAN+rVV10 has a magnetic state that is 1 meV an atom lower, which isn't used.", "method": "Plane-wave PAW DFT in our DFT code. rev-vdW-DF2 made the structures and vibrations, from starts that learned potentials proposed, and r²SCAN+rVV10, optB88-vdW and RPBE are single points on those structures. optB88-vdW is close kin to rev-vdW-DF2, so their agreement shows little, and RPBE has no dispersion, so it binds large fragments too weakly. A star marks what is adsorbed. Each fragment is alone in its cell on a clean face, where a film that grows is crowded and rough. Energies are electronic, with no zero-point energy unless they say so. The slab is Al56Ru56, with its lowest 56 atoms held, in a cell of 1.77 nm² by 25 Å, with a dipole correction. Its k-mesh is 2×2 shifted for structures and 3×3 shifted for energies, which are extrapolated from a Gaussian smearing of 0.2 eV. Each energy had a search for lower electronic states. rev-vdW-DF2's also tested for a magnet, and the other methods have spin only where it found one. Wavenumbers are with the slab held still, so by the reduced mass the stretch of a bond to one of its atoms is too low, by up to about half where that atom is much the lighter. Reactants and products are each at their lowest found, and apart, from runs that aren't among those timed here. Free molecules and solids were relaxed in rev-vdW-DF2 too, in cells and meshes of their own, and each method has one cutoff for them and the slab. Atoms count as bonded within 1.22 times the sum of their covalent radii plus 0.1 Å, and hollows of different stacking aren't told apart.", "search": "The learned potential PET-MAD began 18 scans and 40 guesses with the bonds half made, and refined the lowest, which it also tried at 24 other places. Another learned potential climbed from 32 copies of the lowest tops. DFT tried 2 of the lowest paths, and a lower one may exist. Moves between sites and conformers are taken to be faster than the step. One calculator jumped between all these structures, which is the likely cause of any warning on its trajectory's energy.", "known_errors": ["Against 15 barriers of small molecules on Ru, Rh, Ir and NiAl, derived from measurements (three are those of functionals that match molecular beams, one of them RPBE), the mean absolute error was 0.41 eV (46% of the mean size) in rev-vdW-DF2, 0.50 (55%) in r²SCAN+rVV10, 0.35 (39%) in optB88-vdW and 0.16 (18%) in RPBE. On average rev-vdW-DF2 put the 7 from the gas 0.56 eV (77%) too low, the 5 splittings on the surface 0.29 eV (31%) too low and the 3 recombinations 0.28 eV (22%) too high. In rev-vdW-DF2, 29 differences between them of over 0.2 eV (0.87 on average) were 58% off, and 86% had the right sign. So rev-vdW-DF2 missed our pass mark (0.2 eV and 25%, with differences under 50% off and 85% right in sign). RPBE met it. Trends between faces are barely tested. No measured case had a halogen, a precursor or a large ligand, or was on Mo or a silicide.", "In all 26 whole reactions that were checked against tabulated enthalpies (of metal halides, carbonyls and RuO₄), all four methods put the way from the gaseous precursor to the film too far uphill, by a mean 1.6 to 1.9 eV a molecule (47% to 57% of the mean size). Their spread doesn't show this error, and how it's shared among the steps is unknown.", "A random 162 steps were searched again on PET-MAD alone, about three times as hard and from another seed. In rev-vdW-DF2 its top was over 0.1 eV lower (about 14% of a typical barrier) in 24, and that much higher in 11. Only 10 of the lower ones were converged saddles that lead to the products, and those were at most 0.5 eV lower.", "As a test of the program alone, VASP made r²SCAN+rVV10 single points on the same structures for 1099 steps of smaller fragments without spin. Its barriers differed from our DFT code's by a mean 0.004 eV (0.6% of their mean size), and by at most 0.03."], "outcome": "The top is a saddle that was converged on DFT's forces, with a negative curvature along its mode. DFT relaxations from its two sides gave the structures before and after it. Those could stop at 0.05 eV/Å, so either may be a shelf and no true minimum.", "top_above_the_reactants_eV": {"rev-vdW-DF2": 0.09, "r²SCAN+rVV10": 0.17, "optB88-vdW": 0.08, "RPBE": -0.03, "range": "0.20 eV, of values near zero (0.09 eV without RPBE)"}, "top_above_the_free_molecule_eV": {"rev-vdW-DF2": -3.15, "r²SCAN+rVV10": -3.43, "optB88-vdW": -2.93, "RPBE": -0.9, "range": "2.53 eV, 97% of their mean size (0.50 eV without RPBE)", "signs": "agree"}, "reaction_energy_eV": {"rev-vdW-DF2": -0.27, "r²SCAN+rVV10": -0.3, "optB88-vdW": -0.15, "RPBE": -0.36, "range": "0.21 eV, 78% of their mean size (0.15 eV without RPBE)", "signs": "agree"}, "rates": {"about": "By transition-state theory, at kT/h over the highest in free energy of the top and the two sides, with no tunnelling, diffusion or count of equivalent paths. Where two fragments meet, a constant is per site, and is to be multiplied by both coverages. The adsorbate's atoms vibrate harmonically on a rigid slab, with imaginary modes and those under 50 cm⁻¹ raised to that, which understates the entropy of what is loosely bound.", "°C": [200, 300, 400], "forward": {"rev-vdW-DF2_zero_point_change_to_the_top_eV": 0.01, "rev-vdW-DF2_prefactor_over_the_top_at_300_°C_per_s": "1.0e+13", "log10_rate_constant_per_s": {"rev-vdW-DF2": [11.9, 12.1, 12.3], "r²SCAN+rVV10": [11.0, 11.4, 11.7], "optB88-vdW": [12.0, 12.2, 12.4], "RPBE": [13.0, 13.1, 13.1], "range": [2.0, 1.7, 1.4], "range_without_RPBE": [1.0, 0.8, 0.7]}}, "backward": {"rev-vdW-DF2_zero_point_change_to_the_top_eV": 0.05, "rev-vdW-DF2_prefactor_over_the_top_at_300_°C_per_s": "3.7e+12", "log10_rate_constant_per_s": {"rev-vdW-DF2": [8.3, 9.1, 9.6], "r²SCAN+rVV10": [7.0, 8.0, 8.7], "optB88-vdW": [9.6, 10.1, 10.5], "RPBE": [8.4, 9.2, 9.8], "range": [2.6, 2.1, 1.8], "range_without_RPBE": [2.6, 2.1, 1.8]}}, "from_the_gas": {"about": "Of an ideal gas that is trapped at every collision, and then either leaves or takes this step, on 15 sites a nm².", "collisions_per_site_and_s_at_10_Pa": [6600.0, 6000.0, 5500.0], "log10_chance_per_collision": {"rev-vdW-DF2": [0.0, 0.0, 0.0], "r²SCAN+rVV10": [0.0, 0.0, 0.0], "optB88-vdW": [0.0, 0.0, 0.0], "RPBE": [0.0, -0.3, -1.2], "range": [0.0, 0.3, 1.2], "range_without_RPBE": [0.0, 0.0, 0.0]}}}, "in_rev-vdW-DF2": {"apart": {"Al(C2H5)2(Cp)*": "Al to 1 Al and 2 Ru; C to 1 Ru (×5)", "Al(C2H5)(Cp)*": "Al to 2 Al and 2 Ru; C to 1 Ru (×4); C to 1 Al", "C2H5*": "C to 1 Al and 2 Ru; H to 1 Ru (×2); C to 1 Ru"}, "along_the_path": {"before": {"eV_against_the_top_on_the_structures_mesh": -0.02, "parting_Al1–C9_Å": 2.23, "bonded": "Al to 2 Al and 2 Ru; C to 1 Ru (×5); C to 1 Al"}, "top": {"eV_against_the_top_on_the_structures_mesh": 0.0, "parting_Al1–C9_Å": 2.49, "bonded": "Al to 2 Al and 2 Ru; C to 1 Ru (×5); C to 1 Al"}, "after": {"eV_against_the_top_on_the_structures_mesh": -0.14, "parting_Al1–C9_Å": 3.09, "bonded": "Al to 2 Al and 2 Ru; C to 2 Ru; H to 1 Ru; C to 1 Al; C to 1 Ru (×4)"}}, "at_the_top": {"bonds_to_the_slab_Å": {"Al1–Ru(s)": [2.51, 2.56], "Al1–Al(s)": [2.61, 3.12], "C9–Ru(s)": [2.25], "C16–Al(s)": [2.31], "C18–Ru(s)": [2.27], "C20–Ru(s)": [2.23], "C22–Ru(s)": [2.24], "C24–Ru(s)": [2.26]}, "own_bonds_Å": {"Al1–C2": 1.99, "C2–C5": 1.53, "Al1–C9": 2.49, "C9–C12": 1.54, "Al1–C16": 2.19, "C16–C18": 1.52, "C18–C20": 1.43, "C20–C22": 1.49, "C16–C24": 1.52, "C22–C24": 1.43}, "bader_charge_e": -0.25, "bader_charges_e": {"Al1": 1.99, "C2": -0.63, "C5": 0.03, "C9": -0.32, "C12": 0.02, "C16": -0.69, "C18": -0.15, "C20": -0.15, "C22": -0.15, "C24": -0.15}, "work_function_eV": {"clean": 4.91, "with_it": 4.47}, "d_band_centre_of_the_bonded_atoms_when_clean_eV": -0.83, "largest_move_of_a_slab_atom_Å": 0.2, "wavenumbers_cm-1": "90i 70 79 95 116 129 133 141 176 189 203 211 218 240 241 271 297 326 364 377 501 552 554 574 596 726 731 782 790 840 881 894 898 910 933 940 946 950 966 972 995 1030 1036 1138 1148 1157 1178 1215 1218 1285 1310 1347 1359 1361 1377 1389 1422 1434 1434 1447 2640 2813 2826 2896 2902 2908 2931 2951 2962 2978 3007 3060 3066 3075 3084", "structure_Å": "Al1 0.00 0.00 1.96; C2 1.00 -0.20 3.67; H3 0.29 -0.61 4.42; H4 1.22 0.83 3.99; C5 2.30 -1.02 3.67; H6 3.07 -0.54 3.05; H7 2.16 -2.04 3.27; H8 2.72 -1.12 4.69; C9 -1.75 -1.74 2.22; H10 -1.91 -0.87 2.90; H11 -2.82 -2.08 2.09; C12 -1.04 -2.85 3.03; H13 0.05 -2.69 3.11; H14 -1.44 -2.91 4.05; H15 -1.18 -3.83 2.56; C16 -1.30 1.71 2.34; H17 -1.10 1.40 3.40; C18 -0.86 3.15 2.17; H19 0.08 3.47 2.64; C20 -2.01 4.00 2.15; H21 -2.03 5.00 2.60; C22 -3.22 3.15 2.14; H23 -4.16 3.49 2.59; C24 -2.81 1.77 2.15; H25 -3.43 1.00 2.61; Al(s) 1.35 -2.00 -0.02; Al(s) -1.10 1.42 0.06; Ru(s) 1.44 0.60 -0.07; Ru(s) -1.12 -1.28 0.12; Ru(s) -1.11 4.05 0.11; Ru(s) -3.55 2.32 0.09"}}, "notes": ["Whatever has over nine atoms other than H is in a wider cell than the rest. Each energy is taken against its own cell's clean slab.", "No barrier was sought between the gas and its adsorbed state.", "In RPBE the top lies below the reactants or the products, so the barrier is only the rise to the higher of those."], "doubts": ["Some of these results are doubtful; see the notes after them."], "notes_on_the_results": {"doubts": ["Al(C2H5)2(Cp)* has a ring that lies on the slab, and holds its Al by only one carbon, so it's well on the way to splitting.", "Al(C2H5)(Cp)* has a ring that lies on the slab, and holds its Al by only one carbon, so it's well on the way to splitting."]}, "run_times": ["a search for a fragment's poses with the learned potential PET-MAD (137 atoms): 1,585 s on 16 vCPUs (AMD EPYC).", "a search for a step's saddles with the learned potential PET-MAD (137 atoms): 1,781 s on 16 vCPUs (Intel Xeon).", "rev-vdW-DF2 search for a saddle and its ends in our DFT code, with the learned potential PET-MAD choosing the steps (137 atoms): 979 s on 16 vCPUs (Intel Xeon).", "rev-vdW-DF2 relaxation of a slab in our DFT code (112 atoms): 59 s on 16 vCPUs (Intel Xeon).", "rev-vdW-DF2 single point on a slab in our DFT code, with a search for lower electronic states, 3 runs (112 to 137 atoms): 43 to 1,091 s each on 16 vCPUs (AMD EPYC, Intel Xeon).", "r²SCAN+rVV10 single point on a slab in our DFT code, with a search for lower electronic states, 2 runs (112 to 137 atoms): 177 to 427 s each on 16 vCPUs (AMD EPYC, Intel Xeon).", "optB88-vdW single point on a slab in our DFT code, with a search for lower electronic states, 2 runs (112 to 137 atoms): 117 to 302 s each on 16 vCPUs (AMD EPYC, Intel Xeon).", "RPBE single point on a slab in our DFT code, with a search for lower electronic states, 2 runs (112 to 137 atoms): 69 to 93 s each on 16 vCPUs (AMD EPYC).", "searches for saddles and their ends with a learned potential, and not DFT (137 atoms): 11 s on one shared H100.", "rev-vdW-DF2 force constants of an adsorbate by finite differences in our DFT code, 5 runs (137 atoms): 865 to 1,626 s each on 16 vCPUs (AMD EPYC, Intel Xeon)."]}